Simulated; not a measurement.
{"formula": "CrMn2Co", "space_group": "P4/mmm", "property": "relaxed structure and formation energy", "method": {"name": "r²SCAN", "program": "dft", "known_error": "On magnetic metals in our tests, it missed measured formation enthalpies by 0.08 eV per atom and volumes by 2% on average. Its competing phases and elements may have used any of our builds. Put on one zero, their energies agreed within 0.13 meV per atom in nine of ten, but about one magnetic run in fifty ended in another state."}, "notes": ["A learned potential took the relaxation's first steps, and DFT finished it. No distortion of lower symmetry was looked for, except any that an order of spins or orbitals brings, so the crystal may be unstable against one.", "The hull is built from a list of measured and predicted phases of these elements, in the same method. Most of those were relaxed by a learned potential and then loosely by DFT, which in a few left the potential's cell as it was.", "In our tests the cohesive energies of 22 transition metals missed by 0.4 eV per atom on average, and a compound carries its elements' errors in proportion.", "The states at the Fermi level are averaged over about 0.1 eV.", "r²SCAN puts the magnetic metals Cr, Fe and Co too low in energy beside many of their compounds, so one that has been made can seem unstable, most of all where that element is among its competing phases. In our tests, the formation energies of CoSb, Co₂P, Zr₂Co, HfCo₂, FeGe, FeSi and Cr₃Si lay about 0.1 to 0.2 eV per atom above measured ones, but those of Pt's alloys with Cr or Fe (CrPt₃, FePt, FePt₃ and Fe₃Pt) lay about as far below.", "r²SCAN can give a metal moments that are too large, or that the real one lacks, and can choose the wrong order.", "r²SCAN's large moments on Mn made several metals' volumes over 5% too large in our tests."], "values": {"formation_energy_eV_per_atom": -0.158, "energy_above_hull_meV_per_atom": 12, "cohesive_energy_eV_per_atom": 3.83, "band_gap_eV": 0.0, "states_at_fermi_level_per_eV_per_atom": 0.23, "unenhanced_sommerfeld_coefficient_mJ_per_K2_per_mol_of_atoms": 0.55, "density_g_per_cm3": 7.28, "volume_Å3_per_atom": 12.59, "magnetic_order": "ferrimagnetic", "kind_of_order_is_decided_in_this_method": true, "net_moment_μB_per_formula_unit": 5.01, "dimensions_of_bonding": 3, "is_polar": false, "nearest_neighbours_Å": {"Mn–Co": 2.5, "Cr–Mn": 2.57}, "neighbours": {"Cr": "8 Mn at 2.57 Å, 2 Co at 2.88 Å and 4 Cr at 2.96 Å", "Mn": "4 Co at 2.50 Å, 4 Cr at 2.57 Å and 6 Mn (1 at 2.76, 4 at 2.96 and 1 at 3.01 Å)", "Co": "8 Mn at 2.50 Å and 2 Cr at 2.88 Å"}, "shortest_distances_of_other_pairs_Å": {"Co–Co": 2.96}, "lowest_mixture_of_other_formulas": [{"formula": "Mn2Co", "space_group": "I4/mmm", "share_of_atoms": 0.75, "formation_energy_eV_per_atom": -0.227, "structure_is_from": "our own calculations"}, {"formula": "Cr", "share_of_atoms": 0.25}], "energy_above_that_mixture_meV_per_atom": 12}, "structure": {"cell": {"a": 2.955, "c": 5.765}, "sites": [["Cr", "1a", 0, 0, 0], ["Mn", "2h", 0.5, 0.5, 0.2608], ["Co", "1b", 0, 0, 0.5]], "relaxed_in": "r²SCAN", "before_relaxation": {"source": "a calculated one from the Alexandria database", "space_group": "P4/mmm", "cell": {"a": 2.912, "c": 5.631}, "sites": [["Cr", "1a", 0, 0, 0], ["Mn", "2h", 0.5, 0.5, 0.2496], ["Co", "1b", 0, 0, 0.5]]}}, "notes_on_the_results": {"notes": ["The formation energy is relative to antiferromagnetic bcc Cr, antiferromagnetic δ-Mn (lower in r²SCAN than its usual form) and ferromagnetic fcc Co (lower in r²SCAN than its usual form).", "Another structure of this formula, one from the Materials Project in space group Fm-3m, lies 9 meV per atom below the crystal. That structure has a formation energy of −0.168 eV per atom and 12.7 Å³ per atom, and is listed with 4 atoms in its primitive cell. On its own mesh of k-points, that structure's gap is zero in r²SCAN.", "It has no gap, as the valence and conduction bands overlap, by at least 0.56 eV."]}, "run_times": {"relaxation_and_ground_state": ["The learned potential PET-OMat, first guess at the structure, which DFT may not use (4 atoms): 8 s on 4 vCPUs (AMD EPYC).", "r²SCAN single point (4 atoms, 192 k-points, spin-polarised): 59 s on 4 vCPUs (Intel Xeon).", "r²SCAN relaxation (4 atoms, 810 k-points, spin-polarised, 6 steps): 23 s on 4 vCPUs (Intel Xeon).", "r²SCAN relaxation, 4 runs (spin-polarised): from 9 s (8 atoms, 360 k-points, 4 steps) to 43 s (8 atoms, 400 k-points, 13 steps) on 16 vCPUs, summing to 1.7 min.", "r²SCAN single point, 18 runs (spin-polarised, light settings): from 7 s (8 atoms, 490 k-points) to 36 s (8 atoms, 512 k-points) on 4 vCPUs, summing to 5.5 min.", "r²SCAN single point, 5 runs (8 atoms, spin-polarised): from 9 s (500 k-points, light settings) to 22 s (840 k-points) on 16 vCPUs (Intel Xeon), summing to 76 s.", "r²SCAN single point with band energies, 3 runs (4 atoms, 3,872 k-points, spin-polarised): from 14 s (bands at 598 k-points) to 25 s (bands at 364 k-points) on 16 vCPUs (Intel Xeon), summing to 58 s.", "r²SCAN single point with band energies, 2 runs (4 atoms, 3,872 k-points, spin-polarised): 36 s (bands at 14 k-points) and 38 s (bands at 4 k-points) on 4 vCPUs (Intel Xeon).", "Together these used 96 vCPU-minutes."]}}